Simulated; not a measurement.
{"formula": "As2Se3", "space_group": "C2/m", "property": "large polarons", "method": {"name": "r²SCAN+rVV10, by Fröhlich's model and Feynman's solution of it, from the band masses, the Born charges and the vibrations at Γ, with the response to a field in r²SCAN", "program": "dft", "known_error": "In our tests on six simple semiconductors and halides, the electrons' coupling lay within 20% of the value that follows from measurements in five (listed by Devreese, arXiv:cond-mat/0004497) and was half of it in CuCl (whose measured phonon we took from memory), and holes, edges of d or f bands and compounds of Pb, Bi or Po weren't tested."}, "notes": ["Spin–orbit coupling is left out. Where the edge is made of the p, d or f levels of As or Se, it can change a mass severalfold, and the other values change with the mass.", "Masses are in electron masses, at the polar phonons' energy from each band edge, and α is the Fröhlich coupling. The model leaves out short-range forces, which can trap a carrier whatever its α.", "Here k is in the reciprocal vectors of the cell that is given.", "The remaining notes are on the crystal's structure and ground state.", "The measured crystal that matches it was made under high pressure, and may be only metastable at normal pressure.", "A real form can lie above another if it is made at high pressure or temperature. DFT can also misrank two forms, as r²SCAN puts rutile above anatase, and hcp Co above bcc."], "caution": "Some of these results are doubtful; see the notes after them.", "structure": {"cell": {"a": 13.679, "b": 3.734, "c": 9.502, "beta": 94.74}, "sites": [["As", "4i", 0.1154, 0, 0.4328], ["As", "4i", 0.2955, 0, 0.8623], ["Se", "4i", 0.1309, 0, 0.9661], ["Se", "4i", 0.2728, 0, 0.3346], ["Se", "4i", 0.4665, 0, 0.7111]], "relaxed_in": "r²SCAN+rVV10", "starting_structure": "a measured one from the Crystallography Open Database"}, "values": {"electron_frohlich_coupling": null, "electron_polaron_binding_meV": null, "electron_polaron_mass_m_e": null, "hole_frohlich_coupling": null, "hole_polaron_binding_meV": null, "hole_polaron_mass_m_e": null, "mean_longitudinal_polar_phonon_meV": 20}, "ground_state": {"method": "r²SCAN+rVV10", "program": "dft", "energy_above_hull_meV_per_atom": 14, "magnetic_order": "none"}, "notes_on_the_results": {"notes": ["ε∞ is 17.53 and ε₀ is 62.2, and 1/ε∞ − 1/ε₀, as a mean over directions, is 0.0392. The longitudinal polar modes that screen most lie between 13 and 26 meV.", "Electrons, at the zone-boundary point k = (1, 0, −0.5): the conductivity mass is 0.20, and α uses ⟨√m⟩² = 0.26. Summed over the polar modes, α is 0.54, and with a mean phonon of 19 meV the length √(ħ/2mω) is 28.2 Å. The polaron is bound by 10.3 meV, and its mass is 0.22. With the band's anisotropy, the coupling is taken to add to the polaron's mass as α = 0.74 would in a round band. By direction and band, the masses run from about 0.093 to 1.6 or more, so one mass stands for them only roughly. None of these numbers for the electrons counts as a value, since in r²SCAN+rVV10 another valley, or a flat stretch of the band, lies within 0.05 eV of their edge, and the model leaves that out.", "Holes, at a point near k = (0.92, 0.18, 0): the conductivity mass is 0.30, and α uses ⟨√m⟩² = 0.37. Summed over the polar modes, α is 0.66, and with a mean phonon of 19 meV the length √(ħ/2mω) is 23.3 Å. The polaron is bound by 12.5 meV, and its mass is 0.35. With the band's anisotropy, the coupling is taken to add to the polaron's mass as α = 0.79 would in a round band. By direction and band, the masses run from about 0.15 to 1.3 or more, so one mass stands for them only roughly. None of these numbers for the holes counts as a value, since in r²SCAN+rVV10 another valley, or a flat stretch of the band, lies within 0.05 eV of their edge, and the model leaves that out.", "With so narrow a calculated gap, ε∞ and a light band's mass can be far off, and the polarons' values with them.", "The remaining notes are on the crystal's structure and ground state.", "The crystal lies 14 meV per atom above another structure of this formula, a measured one (COD 9011471) in space group P2_1/c, whose strongest bonds, judged by their lengths, form layers.", "At its size, the gap in r²SCAN+rVV10 is typically 20 to 40% too narrow, by our tests, and can be under half the real one."]}, "run_times": {"this_property": ["r²SCAN+rVV10 finite-difference Γ-point phonons with their ground state (10 atoms, 108 k-points): 9.4 min on 16 vCPUs (Intel Xeon).", "r²SCAN DFPT permittivity and Born charges with their ground state (10 atoms, 108 k-points, 240-point k-mesh for the field's response in a reduced basis): 2.5 min on 16 vCPUs (AMD EPYC).", "r²SCAN DFPT permittivity and Born charges with their ground state (10 atoms, 432 k-points, 1,600-point k-mesh for the field's response in a reduced basis): 14 min on 32 vCPUs (Intel Xeon).", "r²SCAN+rVV10 single point with band energies, 4 runs (10 atoms, 108 k-points): from 10 s (bands at 105 k-points) to 26 s (bands at 50 k-points) on 16 vCPUs, summing to 71 s.", "r²SCAN+rVV10 single point with band energies, 4 runs (10 atoms, 108 k-points): from 12 s (bands at 1 k-point) to 14 s (bands at 10 k-points) on 4 vCPUs (AMD EPYC), summing to 52 s.", "Together these used 11 vCPU-hours."]}}